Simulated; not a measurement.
{"formula": "Bi2CuZrS5", "space_group": "Cmc2_1", "property": "band gap", "method": {"name": "HSE06, without phonons or spin–orbit coupling, but for the values that name the coupling", "program": "dft", "known_error": "In our tests HSE06 closed several narrow gaps, of up to 0.3 eV, and an optical one of 0.75 eV. A zero can also be false where the real crystal has a lower symmetry."}, "notes": ["The calculation keeps the crystal's symmetry, so it could miss a gap that needs orbitals or charges to order, or atoms to pair."], "structure": {"cell": {"a": 3.686, "b": 16.556, "c": 12.742}, "sites": [["Bi", "4a", 0, 0.1124, 0], ["Bi", "4a", 0, 0.1222, 0.3387], ["Cu", "4a", 0, 0.4376, 0.2126], ["Zr", "4a", 0, 0.1869, 0.6339], ["S", "4a", 0, 0.0395, 0.6095], ["S", "4a", 0, 0.2812, 0.9924], ["S", "4a", 0, 0.3069, 0.2711], ["S", "4a", 0, 0.3527, 0.6531], ["S", "4a", 0, 0.4919, 0.8663]], "relaxed_in": "r²SCAN+rVV10", "starting_structure": "a calculated one from the Alexandria database"}, "values": {"band_gap_eV": 0.0, "band_gap_with_spin_orbit_eV": 0.0}, "ground_state": {"method": "r²SCAN+rVV10", "program": "dft", "energy_above_hull_meV_per_atom": 65, "band_gap_eV": 0.0, "band_gap_with_spin_orbit_eV": 0.0, "magnetic_order": "none"}, "notes_on_the_results": {"notes": ["When HSE06 is made self-consistent with spin–orbit coupling, there is still no gap."]}, "run_times": {"this_property": ["HSE06 single point with band energies (18 atoms, 81 k-points, bands at 10 k-points): 51 s on 32 vCPUs (Intel Xeon).", "HSE06 single point (18 atoms, 81 k-points): 56 s on 32 vCPUs (Intel Xeon).", "r²SCAN+SOC single point with band energies (18 atoms, 80 k-points, with a search for the band edges over many further k-points): 64 s on 16 vCPUs (Intel Xeon).", "HSE06+SOC single point with band energies (18 atoms, 81 k-points, bands at 4 k-points): 19 min on 16 vCPUs (Intel Xeon).", "r²SCAN single point (18 atoms, 24 k-points): 24 s on 4 vCPUs (Intel Xeon).", "r²SCAN single point (18 atoms, 240 k-points): 23 s on 16 vCPUs (Intel Xeon).", "r²SCAN single point with band energies (18 atoms, 144 k-points, bands at 133 k-points): 52 s on 16 vCPUs (Intel Xeon).", "Together these used 6.7 vCPU-hours."]}}